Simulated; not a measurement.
{"material": "RuAl2", "space_group": "I4/mmm (139)", "method": "Plane-wave PAW DFT in our DFT code, on a perfect, fully ordered crystal, which may really be disordered, or stable only at another pressure or temperature. The main method, r²SCAN, relaxed it at 0 K within its space group, and searched its primitive cell for a lower electronic or magnetic state. Its Fermi surface is in r²SCAN, PBEsol, LAK (the meta-GGA of Lebeda, Aschebrock and Kümmel), HSE06 and r²SCAN with spin–orbit coupling, all from that structure and any moments, with no further search. Spin–orbit coupling is left out unless it's named. The interpolated bands were cut into sheets at a row of energies, for a thermal mean at 295 K, and Chambers's formula was summed over the electrons' semiclassical orbits on them, without magnetic breakdown. Except in any section on phonons, the scattering isn't calculated. Every state is assumed to have either the same mean free path λ or the same relaxation time, whose size then cancels from the weak-field Hall coefficient.", "definitions": "The Hall tensor R is that of E = (R B) × J, and is negative for electrons. Its mean is a third of its trace. The Hall density is 1/|eR|, from that mean, and counts the carriers only for a single round pocket. ρλ is the resistivity times an equal path, and its mean is that of the mean conductivity. The Hall mobility is the size of the mean R over the mean resistivity, so in an anisotropic metal it mixes directions. It's left out where the anisotropy is extreme, or puts it above the mobility for every choice of axes. The ballistic conductance is per area of the named plane. x lies along a, y in the plane of a and b, and z at right angles to both.", "tests": "Our tests, as shares of a Hall tensor's largest component (or of 0.5e-10 m³/C, if that is more), for assumed scattering: in the main method, finer meshes and sheets moved about 4,000 metals' tensors at 0 K by a median 0.3%, about one in 100 by over 10%, and the worst by 56%. Our own sum over the triangles stands in for the orbits where the usual sheets failed, where ρλ differs over tenfold between directions, or where the tensors at 0 and 295 K lie very far apart. In PBEsol, VASP with BoltzTraP2 repeated 131 cells of up to 8 atoms within a median 2.5% for equal paths and 5% for equal times, though a tenth were over about 20% off, and the worst 73%. The finer settings moved the mean transverse magnetoresistance at 100 T nm by a median 0.3% of itself and up to 20%, where it's over 0.001%. HSE06's k-mesh is twice as coarse as the others', and neither it nor the phonons' meshes were tested.", "lab_check": "Our Hall coefficients missed their lab check, which was fixed beforehand for equal paths. In 15 nonmagnetic compounds at room temperature, two of them silicides and none an aluminide, the main method's differed from the measured ones by a median 59%, with one sign wrong, and 5 of 14 elements' signs were wrong too. For equal times the compounds' differed by 57%, with no sign wrong. With the phonons' own scattering they differed by 39%, with no sign wrong, in the 14 that gave a value. Most of the measurements are of films or were read off figures, and three doubtful ones were left out. Other studies of three of our worst misses, which we looked for only afterwards, differ from those used by up to tenfold and lie nearer to ours, so these figures may overstate our errors up to twofold.", "series": ["The Al–Ru system: Hall coefficients"], "doubts": ["Some of these results are doubtful; see the notes after them."], "with_the_phonons'_scattering": {"method": "The linearised Boltzmann equation was solved at 295 K, at each functional's own 0 K lattice and without spin–orbit coupling, with harmonic phonons and their couplings from density-functional perturbation theory. It leaves out thermal expansion, anharmonicity, defects and all other scattering. The mean free path is ρλ over the resistivity, averaged over three axes.", "by_method": {"r²SCAN": {"Hall_coefficient_1e-10_m3_C": {"field along a": 1270.0, "field along c": 1030.0, "mean": 1190.0}, "resistivity_uohm_cm": {"along a": 118.0, "along c": 58.0, "mean": 87.7}, "mean_free_path_nm": 43.1, "Hall_mobility_cm2_V_s": 1400.0, "cell_lengths_A": [3.123, 3.123, 8.445]}, "PBEsol": {"Hall_coefficient_1e-10_m3_C": {"field along a": 330.0, "field along c": 272.0, "mean": 311.0}, "resistivity_uohm_cm": {"along a": 55.0, "along c": 27.4, "mean": 41.2}, "mean_free_path_nm": 34.8, "Hall_mobility_cm2_V_s": 760.0, "cell_lengths_A": [3.122, 3.122, 8.419]}, "RPBE": {"Hall_coefficient_1e-10_m3_C": {"field along a": 367.0, "field along c": 312.0, "mean": 349.0}, "resistivity_uohm_cm": {"along a": 60.5, "along c": 30.2, "mean": 45.4}, "mean_free_path_nm": 33.4, "Hall_mobility_cm2_V_s": 770.0, "cell_lengths_A": [3.168, 3.168, 8.524]}}, "the_resistivity's_lab_check": "This method missed its lab check. At room temperature the main method differed from the measured phonon-limited resistivities of 10 compounds by a factor of 1.6 on average (7 too low). Studies of one compound can differ by 70%. It differed from 16 less certain values, most of which include defects' resistance, by a factor of 1.9 on average (15 too low)."}, "Hall_coefficient_at_295_K_for_assumed_scattering_1e-10_m3_C": {"r²SCAN": {"equal_mean_free_paths": {"field along a": 325.0, "field along c": 71.4, "mean": 240.0}, "equal_relaxation_times": {"field along a": 832.0, "field along c": 581.0, "mean": 748.0}}, "PBEsol": {"equal_mean_free_paths": {"field along a": 52.0, "field along c": -11.9, "mean": 30.7}, "equal_relaxation_times": {"field along a": 254.0, "field along c": 187.0, "mean": 231.0}}, "r²SCAN with spin–orbit coupling": {"equal_mean_free_paths": {"field along a": 359.0, "field along c": 84.8, "mean": 267.0}, "equal_relaxation_times": {"field along a": 891.0, "field along c": 621.0, "mean": 801.0}}}, "no_result": {"LAK": "It has a gap, or at least no Fermi surface that could be resolved at 0 K.", "HSE06": "It has a gap, or at least no Fermi surface that could be resolved at 0 K."}, "its_mean_for_equal_paths": {"sign": "All 3 methods with a value have it positive, though they share that assumption.", "range_across_methods_1e-10_m3_C": 236.0, "as_percent_of_their_mean_size": 130.0}, "from_that_mean": {"r²SCAN": {"sign": "as of holes", "Hall_density_1e22_per_cm3": 0.026, "Hall_density_per_atom": 0.00356, "Hall_mobility_for_each_nm_of_path_cm2_V_s": 6.03}, "PBEsol": {"sign": "as of holes", "Hall_density_1e22_per_cm3": 0.203, "Hall_density_per_atom": 0.0279, "Hall_mobility_for_each_nm_of_path_cm2_V_s": 1.93}, "r²SCAN with spin–orbit coupling": {"sign": "as of holes", "Hall_density_1e22_per_cm3": 0.0233, "Hall_density_per_atom": 0.0032, "Hall_mobility_for_each_nm_of_path_cm2_V_s": 6.34}}, "by_band_in_r²SCAN_for_equal_paths": {"about": "The bands near the Fermi level, upwards in energy, but for those with next to no part. Two that a screw axis sticks together on a face of the zone count as one.", "bands": [{"percent_of_the_conductivity": 59.8, "part_of_the_mean_Hall_coefficient_1e-10_m3_C": 506.0}, {"percent_of_the_conductivity": 40.2, "part_of_the_mean_Hall_coefficient_1e-10_m3_C": -266.0}]}, "magnetoresistance": {"about": "The rise of the resistivity in a field, in % and to no finer than 0.001, for equal paths. It depends only on the field times the path. A mean is over fields and currents along x, y and z. These values have no lab check.", "transverse_mean": {"r²SCAN": {"100 T nm": 4.0, "1000 T nm": 280.0}, "PBEsol": {"100 T nm": 2.5, "1000 T nm": 180.0}, "r²SCAN with spin–orbit coupling": {"100 T nm": 4.1, "1000 T nm": 280.0}}, "longitudinal_mean": {"r²SCAN": {"100 T nm": 0.24, "1000 T nm": 3.9}, "PBEsol": {"100 T nm": 0.12, "1000 T nm": 2.9}, "r²SCAN with spin–orbit coupling": {"100 T nm": 0.25, "1000 T nm": 3.9}}, "in_r²SCAN_at_100_T_nm": {"field along x": {"current along x": 0.34, "current along y": 4.2, "current along z": 4.5}, "field along y": {"current along x": 4.2, "current along y": 0.34, "current along z": 4.5}, "field along z": {"current along x": 3.3, "current along y": 3.3, "current along z": 0.045}}}, "Fermi_surface": {"r²SCAN": {"rho_lambda_1e-16_ohm_m2": {"along a": 452.0, "along c": 322.0, "mean": 398.0}, "mean_speed_1e5_m_s": 2.82, "ballistic_conductance_1e15_S_m2": {"(001)": 0.0214, "(100)": 0.0175, "(110)": 0.0172, "(101)": 0.018, "(111)": 0.0176}}, "PBEsol": {"rho_lambda_1e-16_ohm_m2": {"along a": 180.0, "along c": 129.0, "mean": 159.0}, "mean_speed_1e5_m_s": 3.25, "ballistic_conductance_1e15_S_m2": {"(001)": 0.0535, "(100)": 0.0437, "(110)": 0.0433, "(101)": 0.045, "(111)": 0.0443}}, "r²SCAN with spin–orbit coupling": {"rho_lambda_1e-16_ohm_m2": {"along a": 479.0, "along c": 341.0, "mean": 422.0}, "mean_speed_1e5_m_s": 2.79, "ballistic_conductance_1e15_S_m2": {"(001)": 0.0202, "(100)": 0.0165, "(110)": 0.0163, "(101)": 0.017, "(111)": 0.0166}}}, "at_0_K": {"Hall_coefficient_1e-10_m3_C": {"r²SCAN": {"equal_mean_free_paths": {"field along a": 190.0, "field along c": -375.0, "mean": 1.7}, "equal_relaxation_times": {"field along a": 1860.0, "field along c": 1250.0, "mean": 1660.0}}, "PBEsol": {"equal_mean_free_paths": {"field along a": 27.8, "field along c": -61.0, "mean": -1.81}, "equal_relaxation_times": {"field along a": 309.0, "field along c": 217.0, "mean": 279.0}}, "LAK": "It has a gap, or at least no Fermi surface that could be resolved at 0 K.", "HSE06": "It has a gap, or at least no Fermi surface that could be resolved at 0 K.", "r²SCAN with spin–orbit coupling": {"equal_mean_free_paths": {"field along a": 224.0, "field along c": -441.0, "mean": 2.21}, "equal_relaxation_times": {"field along a": 2190.0, "field along c": 1460.0, "mean": 1950.0}}}, "largest_change_of_a_component_with_finer_meshes_and_sheets_in_r²SCAN": {"equal_mean_free_paths": {"1e-10_m3_C": 0.3, "percent_of_the_largest_component": 0.1}, "equal_relaxation_times": {"1e-10_m3_C": 4.6, "percent_of_the_largest_component": 0.2}}}, "copper_calculated_likewise": {"Hall_coefficient_at_295_K_1e-10_m3_C": {"with_the_phonons'_scattering": {"r²SCAN": -0.399, "PBEsol": -0.389, "RPBE": -0.477}, "equal_mean_free_paths": {"r²SCAN": -0.357, "PBEsol": -0.358, "LAK": -0.35, "HSE06": -0.375}, "equal_relaxation_times": {"r²SCAN": -0.452, "PBEsol": -0.453, "LAK": -0.444, "HSE06": -0.472}}, "transverse_magnetoresistance_at_100_T_nm_percent": {"r²SCAN": 0.027, "PBEsol": 0.027, "LAK": 0.027, "HSE06": 0.028}}, "structure_in_r²SCAN": {"conventional_cell": {"lengths_A": [3.1227, 3.1227, 8.4449], "angles_deg": [90.0, 90.0, 90.0]}, "primitive_vectors_A": [[-1.5613, 1.5613, 4.2224], [1.5613, -1.5613, 4.2224], [1.5613, 1.5613, -4.2224]], "fractional_sites": [["Ru", 0.0, 0.0, 0.0], ["Al", 0.3409, 0.3409, 0.0], ["Al", 0.6591, 0.6591, 0.0]]}, "notes_on_the_results": {"doubts": ["In r²SCAN, PBEsol and r²SCAN with spin–orbit coupling its Fermi surface is small, so a slight shift of its bands or slight doping could change these values greatly.", "It has a gap, or nearly one, in LAK and HSE06, so it may be no metal. A hybrid's coarse mesh can open a false gap."]}, "run_times": ["r²SCAN relaxation of the crystal, with a search for lower electronic states, in our DFT code (3 atoms): 118 s on 32 vCPUs (AMD EPYC).", "r²SCAN Fermi sheets at 295 K, with their orbits in a magnetic field, in our DFT code (3 atoms): 56 s on 16 vCPUs (Intel Xeon).", "r²SCAN Fermi sheets at 0 K, with their orbits in a magnetic field, in our DFT code, 2 runs (3 atoms): 10 to 43 s each on 16 vCPUs (AMD EPYC, AMD EPYC 9755).", "PBEsol Fermi sheets at 295 K, with their orbits in a magnetic field, in our DFT code (3 atoms): 51 s on 16 vCPUs (Intel Xeon).", "PBEsol Fermi sheets at 0 K, with their orbits in a magnetic field, in our DFT code (3 atoms): 9 s on 16 vCPUs (AMD EPYC).", "LAK Fermi sheets at 295 K, with their orbits in a magnetic field, in our DFT code (3 atoms): 32 s on 16 vCPUs (AMD EPYC 9755).", "LAK Fermi sheets at 0 K, with their orbits in a magnetic field, in our DFT code (3 atoms): 25 s on 16 vCPUs (AMD EPYC 9755).", "HSE06 Fermi sheets at 295 K, with their orbits in a magnetic field, in our DFT code (3 atoms): 32 s on 16 vCPUs (AMD EPYC).", "HSE06 Fermi sheets at 0 K, with their orbits in a magnetic field, in our DFT code (3 atoms): 42 s on 16 vCPUs (Intel Xeon).", "r²SCAN with spin–orbit coupling Fermi sheets at 295 K, with their orbits in a magnetic field, in our DFT code (3 atoms): 107 s on 16 vCPUs (Intel Xeon).", "r²SCAN with spin–orbit coupling Fermi sheets at 0 K, with their orbits in a magnetic field, in our DFT code (3 atoms): 24 s on 16 vCPUs (AMD EPYC).", "r²SCAN phonons and their Hall coefficient, in our DFT code (3 atoms): 5,271 s on 32 vCPUs (Intel Xeon).", "PBEsol relaxation of the crystal, with a search for lower electronic states, in our DFT code (3 atoms): 110 s on 32 vCPUs (AMD EPYC).", "PBEsol phonons and their Hall coefficient, in our DFT code (3 atoms): 1,783 s on 32 vCPUs (AMD EPYC).", "RPBE relaxation of the crystal, with a search for lower electronic states, in our DFT code (3 atoms): 103 s on 32 vCPUs (AMD EPYC).", "RPBE phonons and their Hall coefficient, in our DFT code (3 atoms): 1,829 s on 32 vCPUs (AMD EPYC)."]}